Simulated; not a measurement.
{"formula": "C12H9O3PSe", "space_group": "R3c", "property": "relaxed structure and formation energy", "method": {"name": "r²SCAN+rVV10", "program": "dft", "known_error": "On molecular and organic crystals with hydrogen in our tests, none with a Hubbard U, it put 14 formation energies 0.1 eV per atom below their measured enthalpies, and made volumes 5% too small, on average. Its competing phases and elements may have used any of our builds. Put on one zero, their energies agreed within 0.13 meV per atom in nine of ten, but about one magnetic run in fifty ended in another state."}, "notes": ["The hull is built from a list of measured and predicted phases of these elements, in the same method. Most of those were relaxed by a learned potential and then loosely by DFT, which in a few left the potential's cell as it was.", "The formation energy leaves out zero-point energy, which matters with so much hydrogen.", "The cohesive energy is relative to free atoms, and not to free molecules.", "An organic compound can lie far above the hull and still keep, since its bonds change only over high barriers.", "The groups are judged by their atoms' distances, and leave out bonds to metals.", "A label such as C1 counts that element's sites, in the structure's order.", "Our list of phases has no other structure of this formula, so none was compared.", "In a crystal of molecules, the gap in r²SCAN+rVV10 was typically 35 to 45% narrower than by G₀W₀ in our tests."], "structure": {"cell": {"a": 12.389, "c": 13.011}, "sites": [["C", "18b", -0.002, 0.1303, 0], ["C", "18b", 0.0217, 0.3951, 0.5966], ["C", "18b", 0.0647, 0.3357, 0.6578], ["C", "18b", 0.0796, 0.222, 0.9357], ["H", "18b", 0.0302, 0.2393, 0.6778], ["H", "18b", 0.0663, 0.2248, 0.398], ["H", "18b", 0.0832, 0.3973, 0.8866], ["P", "6a", 0, 0, 0.055], ["O", "18b", 0.1748, 0.4188, 0.7016], ["Se", "6a", 0, 0, 0.2177]], "relaxed_in": "r²SCAN+rVV10", "before_relaxation": {"source": "a measured one from the Crystallography Open Database", "space_group": "R3c", "cell": {"a": 12.522, "c": 13.833}, "sites": [["C", "18b", 0.0019, 0.1297, 0], ["C", "18b", 0.0299, 0.4003, 0.5928], ["C", "18b", 0.0649, 0.3423, 0.6547], ["C", "18b", 0.074, 0.2114, 0.9324], ["H", "18b", 0.0157, 0.2432, 0.6664], ["H", "18b", 0.0648, 0.2082, 0.3927], ["H", "18b", 0.0754, 0.3831, 0.8801], ["P", "6a", 0, 0, 0.0542], ["O", "18b", 0.1696, 0.4232, 0.702], ["Se", "6a", 0, 0, 0.2056]]}}, "values": {"formation_energy_eV_per_atom": -0.09, "energy_above_hull_meV_per_atom": 379, "cohesive_energy_eV_per_atom": 5.03, "band_gap_eV": 3.37, "gap_is_direct": false, "least_direct_gap_eV": 3.4, "density_g_per_cm3": 1.79, "volume_Å3_per_atom": 11.09, "magnetic_order": "none", "covalent_groups_of_non_metals_per_formula_unit": {"C12H9O3PSe": 1}, "dimensions_of_bonding": 0, "is_polar": true, "nearest_neighbours_Å": {"C–H": 1.08, "C–C": 1.36, "C–O": 1.36, "C–P": 1.78, "P–Se": 2.12}, "neighbours": {"C1": "1 C at 1.37 Å, 1 O at 1.37 Å (C–C–O 110°) and 1 P at 1.78 Å", "C2 and C4": "1 H at 1.08 Å and 2 C at 1.36 to 1.42 Å (C–C–C 106°)", "C3": "1 H at 1.08 Å, 1 O at 1.36 Å and 1 C at 1.36 Å (O–C–C 111°)", "H1, H2 and H3": "1 C at 1.08 Å", "P": "3 C at 1.78 Å and 1 Se at 2.12 Å", "O": "2 C at 1.36 and 1.37 Å (107° apart)", "Se": "1 P at 2.12 Å"}, "lowest_mixture_of_other_formulas": [{"formula": "CH5PO3", "space_group": "P2_1/c", "share_of_atoms": 0.385, "formation_energy_eV_per_atom": -1.091, "structure_is_from": "the Materials Project"}, {"formula": "C", "share_of_atoms": 0.385}, {"formula": "CH4", "space_group": "I-43m", "share_of_atoms": 0.192, "formation_energy_eV_per_atom": -0.258, "structure_is_from": "the Materials Project"}, {"formula": "Se", "share_of_atoms": 0.038}], "energy_above_that_mixture_meV_per_atom": 379}, "measured": ["Measured at an unlisted temperature: a = 12.522 Å and c = 13.833 Å (Marsh, Acta Crystallographica B, 1997; COD 2101728). The relaxed volume is 7.9% smaller. In the measured cell, the relaxed fractional coordinates put every atom but H within 0.14 Å of its measured place, and every H within 0.25 Å. A measured place of H is often rough, above all where it was found with X-rays, which hardly see H and put it too near the atom that it is bonded to. One C atom's nearest C in the measured crystal lies at 1.33 Å, and in the relaxed one those two lie 1.36 Å apart. Either the calculation or the measurement may be at fault, since published coordinates are often much less sure than the cell."], "notes_on_the_results": {"notes": ["DFT reaches this structure both by itself and after a learned potential has taken the relaxation's first steps. No distortion of lower symmetry was looked for, except any that an order of spins or orbitals brings, so the crystal may be unstable against one.", "Its volume ends 8% smaller than in the measured structure from which it began. The calculation leaves out thermal and zero-point expansion.", "The strongest bonds, judged by their lengths, form separate C₁₂H₉PO₃Se groups, and the shortest contact between those is H–O at 2.62 Å. Between atoms other than H it is C–O at 3.33 Å.", "The formation energy is relative to graphite, H₂ molecules, black P (measured enthalpies usually start from red P or else from white P, which lies higher), O₂ molecules and trigonal Se.", "No moments survive from a start with parallel spins.", "The band gap is indirect, from a point near k = (0.73, 0, 0.13) to Γ. The least direct gap lies at Γ. Here k is in the reciprocal axes of the conventional cell."]}, "run_times": {"relaxation_and_ground_state": ["The learned potential PET-MAD, first guess at the structure, which DFT may not use (52 atoms): 25 s on 4 vCPUs (AMD EPYC).", "r²SCAN+rVV10 single point, 2 runs (52 atoms, 3×3×3 k-mesh, spin-polarised): 13 s each on 16 vCPUs (AMD EPYC).", "r²SCAN+rVV10 relaxation, 5 runs (52 atoms): from 13 s (3×3×3 k-mesh, 2 steps) to 34 s (3×3×3 k-mesh, 12 steps) on 16 vCPUs (AMD EPYC), summing to 1.9 min.", "r²SCAN+rVV10 single point with band energies, 2 runs (52 atoms, 3×3×3 k-mesh): 20 s (bands at 15 k-points) and 27 s (bands at 37 k-points) on 16 vCPUs (AMD EPYC).", "Together these used 52 vCPU-minutes."]}}